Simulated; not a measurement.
{"formula": "Ba8HfTi7O24", "space_group": "I4mm", "property": "electronic permittivity and Born charges", "method": {"name": "HSE06 perturbation theory, with the ions held, on the structure from r²SCAN", "program": "dft", "known_error": "In our tests of HSE06 on 19 crystals without moments, the electronic permittivity was typically 2% from the measured one, and at worst 35% too low."}, "notes": ["The indices and the reflectance, at normal incidence, hold well below the gap and above the vibrations, and the polarisability is by Clausius and Mossotti's relation. A single permittivity is a mean over directions, and the single index and the reflectance follow from the mean electronic permittivity. The principal indices are listed lowest first, and the birefringence is their spread.", "Tensors have x along a and y in the plane of a and b, and a Born tensor is that of the atom at its site's listed position, with a row for each direction of the field. An element's sites are numbered in the structure's order.", "The values leave out spin–orbit coupling.", "The remaining notes are on the crystal's structure and ground state.", "The gap in r²SCAN is typically 20 to 30% too narrow, by our tests."], "caution": "Some of these results are doubtful; see the notes after them.", "values": {"electronic_permittivity": 4.91, "refractive_index": 2.22, "principal_refractive_indices": [2.164, 2.241, 2.241], "birefringence": 0.077, "reflectance_below_the_gap": 0.143, "electronic_polarisability_Å3_per_formula_unit": 71.0, "electronic_permittivity_tensor": [[5.02, 0, 0], [0, 5.02, 0], [0, 0, 4.68]], "born_charges_e": [{"site": "Ba1", "mean": 2.75, "tensor": [[2.72, -0.02, -0.06], [-0.02, 2.72, -0.06], [0, 0, 2.83]]}, {"site": "Ba2", "mean": 2.75, "tensor": [[2.72, -0.01, 0.06], [-0.01, 2.72, 0.06], [0.11, 0.11, 2.8]]}, {"site": "Hf", "mean": 6.25, "tensor": [[6.35, 0, 0], [0, 6.35, 0], [0, 0, 6.06]]}, {"site": "Ti1", "mean": 6.2, "tensor": [[6.53, 0, 0], [0, 6.53, 0], [0, 0, 5.53]]}, {"site": "Ti2", "mean": 6.32, "tensor": [[6.68, 0, 0], [0, 6.68, 0], [0, 0, 5.59]]}, {"site": "Ti3", "mean": 6.36, "tensor": [[6.62, 0, 0], [0, 6.62, 0], [0, 0, 5.84]]}, {"site": "Ti4", "mean": 6.0, "tensor": [[6.07, 0, 0], [0, 6.56, 0], [0, 0, 5.37]]}, {"site": "Ti5", "mean": 6.16, "tensor": [[6.62, 0, 0], [0, 6.5, 0], [0, 0, 5.35]]}, {"site": "O1", "mean": -2.81, "tensor": [[-1.94, 0, 0], [0, -1.94, 0], [0, 0, -4.55]]}, {"site": "O2", "mean": -2.89, "tensor": [[-1.94, 0, 0], [0, -1.94, 0], [0, 0, -4.79]]}, {"site": "O3", "mean": -2.95, "tensor": [[-2.11, 0, 0], [0, -2.11, 0], [0, 0, -4.64]]}, {"site": "O4", "mean": -2.86, "tensor": [[-2.07, 0, 0], [0, -2.07, 0], [0, 0, -4.45]]}, {"site": "O5", "mean": -2.75, "tensor": [[-1.84, 0, 0], [0, -1.98, 0], [0, 0, -4.43]]}, {"site": "O6", "mean": -2.71, "tensor": [[-1.97, 0, 0], [0, -1.86, 0], [0, 0, -4.29]]}, {"site": "O7", "mean": -3.09, "tensor": [[-5.29, 0, -0.03], [0, -2.06, 0], [-0.03, 0, -1.9]]}, {"site": "O8", "mean": -3.06, "tensor": [[-5.24, 0, -0.02], [0, -1.95, 0], [0.01, 0, -1.98]]}, {"site": "O9", "mean": -3.09, "tensor": [[-5.31, 0, -0.04], [0, -2.09, 0], [-0.03, 0, -1.89]]}, {"site": "O10", "mean": -3.02, "tensor": [[-4.96, 0, -0.1], [0, -2.09, 0], [-0.17, 0, -2.0]]}]}, "structure": {"cell": {"a": 8.004, "c": 16.408}, "sites": [["Ba", "8c", 0.2456, 0.2456, 0], ["Ba", "8c", 0.2483, 0.2483, 0.2525], ["Hf", "2a", 0, 0, 0.6262], ["Ti", "2a", 0, 0, 0.1311], ["Ti", "2a", 0, 0, 0.3797], ["Ti", "2a", 0, 0, 0.877], ["Ti", "4b", 0, 0.5, 0.1319], ["Ti", "4b", 0, 0.5, 0.3809], ["O", "2a", 0, 0, 0.2435], ["O", "2a", 0, 0, 0.4927], ["O", "2a", 0, 0, 0.7496], ["O", "2a", 0, 0, 0.9913], ["O", "4b", 0, 0.5, 0.2432], ["O", "4b", 0, 0.5, 0.4914], ["O", "8d", 0.2488, 0, 0.3715], ["O", "8d", 0.2488, 0, 0.1221], ["O", "8d", 0.2513, 0, 0.8718], ["O", "8d", 0.2582, 0, 0.6202]], "relaxed_in": "r²SCAN", "starting_structure": "an ordered model of a disordered alloy, made by putting other elements into a structure from the Materials Project or the Crystallography Open Database and relaxing it with the learned potential PET-OMat"}, "ground_state": {"method": "r²SCAN", "program": "dft", "energy_above_hull_meV_per_atom": 6, "magnetic_order": "none"}, "notes_on_the_results": {"notes": ["The structure's stability wasn't tested in HSE06. In r²SCAN a vibration at Γ is imaginary, at 179i cm⁻¹."]}, "run_times": {"this_property": ["HSE06 single point (40 atoms, 16 k-points): 64 s on 16 vCPUs (AMD EPYC).", "HSE06 DFPT permittivity and Born charges with their ground state (40 atoms, 16 k-points): 12 min on 32 vCPUs (AMD EPYC).", "Together these used 6.5 vCPU-hours."]}}